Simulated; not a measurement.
{"formula": "MoPd6Cu", "space_group": "P4/mmm", "property": "plasma frequency and Fermi velocity", "method": {"name": "r²SCAN", "program": "The DFT code and BoltzTraP2 26.3.1", "known_error": "In our tests on 28 metals, its plasma frequencies missed the measured ones by 13% in the median and were mostly too high, most of all in the magnets Fe and FeSn, at 1.7 and 2.6 times the measured."}, "notes": ["BoltzTraP2 interpolated the bands from 2754 irreducible k-points. The sums over the Fermi surface are at 300 K, without spin–orbit coupling. The plasma frequency is Drude's, unscreened. All electrons are taken to have one mean free path λ, which isn't calculated. Correlations that make electrons heavier are left out."], "caution": "The crystal's structure or ground state is in some doubt; see the notes after the results.", "values": {"plasma_frequency_eV": 3.14, "rms_fermi_velocity_1e5_m_per_s": 2.97, "resistivity_times_mean_free_path_1e-16_ohm_m2": 17.5, "lowest_plasma_frequency_eV": 2.1, "highest_plasma_frequency_eV": 3.55, "resistivity_times_mean_free_path_along_best_axis_1e-16_ohm_m2": 14.5, "resistivity_times_mean_free_path_along_worst_axis_1e-16_ohm_m2": 29.3}, "structure": {"cell": {"a": 3.887, "c": 7.686}, "sites": [["Mo", "1a", 0, 0, 0], ["Pd", "1c", 0.5, 0.5, 0], ["Pd", "1d", 0.5, 0.5, 0.5], ["Pd", "4i", 0, 0.5, 0.2469], ["Cu", "1b", 0, 0, 0.5]], "relaxed_in": "r²SCAN", "starting_structure": "a calculated one from the Alexandria database"}, "ground_state": {"method": "r²SCAN", "program": "dft", "energy_above_hull_meV_per_atom": 15, "magnetic_order": "none"}, "notes_on_the_results": {"notes": ["The plasma frequency is 3.55 eV in the ab plane and 2.10 along c, with a root mean square of 3.14. On their own k-mesh, these sums have 0.62 states per eV and atom at the Fermi level.", "The resistivity times λ is 14.5 × 10⁻¹⁶ Ω m² in the ab plane and 29.3 along c, with a harmonic mean of 17.5.", "The remaining notes are on the crystal's structure and ground state.", "Another structure of this formula, one built by analogy with a form of TiPd₆Cu, in space group P4/mmm too but with its atoms arranged differently, lies 13 meV per atom below the crystal."]}, "run_times": {"this_property": ["r²SCAN single point with band energies, 2 runs (8 atoms, 384 k-points): 15 s (bands at 72 k-points) and 23 s (bands at 175 k-points) on 4 vCPUs (AMD EPYC).", "r²SCAN single point with band energies, 10 runs (8 atoms, 384 k-points): from 9 s (bands at 546 k-points) to 18 s (bands at 918 k-points) on 16 vCPUs, summing to 2.2 min.", "BoltzTraP2, band interpolation and Boltzmann transport, 5 runs (8 atoms, 9 bands): from 3 s (72 irreducible k-points) to 67 s (2,754 irreducible k-points) on 4 vCPUs (AMD EPYC), summing to 92 s.", "Together these used 44 vCPU-minutes."]}}